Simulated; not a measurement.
{"formula": "C17H13ClO6", "space_group": "P-1", "property": "refractive index and optical absorption", "method": {"name": "r²SCAN+rVV10 by independent particles, moved to HSE06's gap, without excitons, local fields, phonons or spin–orbit coupling", "program": "dft", "known_error": "In our tests on three crystals of molecules or rare-gas atoms the refractive index was 6 to 9% too high, partly because their relaxed cells are denser than the measured ones."}, "notes": ["Local fields, which are strong in a molecule or a molecular ion, would lower the index most along its bonds, and can halve the birefringence, though they hardly changed a carbonate's.", "The onsets rest on HSE06's gap, which is too narrow in such crystals, and leave out excitons, which lower a real edge and so take back much of that error, or reverse it. In our two tests, that gap lay 0.3 and 0.4 eV above the measured edge of absorption.", "Coordinates of k are in the reciprocal axes of the conventional cell.", "The remaining notes are on the crystal's structure and ground state.", "In a crystal of molecules, the gap in r²SCAN+rVV10 was typically 35 to 45% narrower than by G₀W₀ in our tests."], "values": {"refractive_index_at_long_wavelengths": 1.73, "electronic_permittivity": 3.0, "refractive_index_at_589_nm": 1.76, "refractive_index_at_589_nm_by_polarisation": {"at 46° from b": 1.65, "at 34° from c": 1.79, "at 35° from a": 1.84}, "birefringence_at_long_wavelengths": 0.172, "birefringence_at_589_nm": 0.191, "abbe_number": 36, "onset_of_direct_absorption_at_1_per_μm_eV": 4.97, "onset_above_band_gap_eV": 0.04, "onset_of_direct_absorption_at_10_per_μm_eV": 5.38, "direct_absorption_at_589_nm_per_μm": 0, "efficiency_of_an_ideal_solar_cell_0.5_μm_thick_by_direct_absorption_percent": 0.0}, "structure": {"cell": {"a": 6.86, "b": 9.028, "c": 11.692, "alpha": 79.39, "beta": 74.4, "gamma": 79.74}, "sites": [["C", "2i", 0.0117, 0.2325, 0.4217], ["C", "2i", 0.0292, 0.8456, 0.7616], ["C", "2i", 0.1334, 0.8243, 0.6307], ["C", "2i", 0.1416, 0.6175, 0.1973], ["C", "2i", 0.1802, 0.8726, 0.8277], ["C", "2i", 0.2353, 0.5652, 0.5957], ["C", "2i", 0.2457, 0.0332, 0.789], ["C", "2i", 0.3077, 0.4848, 0.1916], ["C", "2i", 0.3161, 0.6984, 0.6213], ["C", "2i", 0.3313, 0.077, 0.8827], ["C", "2i", 0.3605, 0.7487, 0.8181], ["C", "2i", 0.3639, 0.3967, 0.0989], ["C", "2i", 0.4096, 0.0629, 0.6727], ["C", "2i", 0.4143, 0.4524, 0.2809], ["C", "2i", 0.4202, 0.6628, 0.7233], ["C", "2i", 0.4409, 0.8601, 0.2945], ["C", "2i", 0.4729, 0.7187, 0.9051], ["H", "2i", 0.0369, 0.2571, 0.1912], ["H", "2i", 0.0961, 0.0608, 0.2356], ["H", "2i", 0.0666, 0.6342, 0.2896], ["H", "2i", 0.0989, 0.8689, 0.9223], ["H", "2i", 0.1072, 0.1144, 0.7866], ["H", "2i", 0.1712, 0.9324, 0.577], ["H", "2i", 0.2006, 0.722, 0.149], ["H", "2i", 0.281, 0.4189, 0.0294], ["H", "2i", 0.3513, 0.1351, 0.6001], ["H", "2i", 0.3671, 0.517, 0.3553], ["H", "2i", 0.4321, 0.7259, 0.5382], ["H", "2i", 0.4309, 0.7859, 0.978], ["H", "2i", 0.4954, 0.9585, 0.6396], ["O", "2i", 0.0492, 0.6154, 0.5668], ["O", "2i", 0.165, 0.1672, 0.448], ["O", "2i", 0.2695, 0.0615, 0.9892], ["O", "2i", 0.2901, 0.8107, 0.3563], ["O", "2i", 0.3098, 0.4354, 0.5933], ["O", "2i", 0.4936, 0.8554, 0.1725], ["Cl", "2i", 0.055, 0.4052, 0.8716]], "relaxed_in": "r²SCAN+rVV10", "starting_structure": "a measured one from the Crystallography Open Database"}, "ground_state": {"method": "r²SCAN+rVV10", "program": "dft", "energy_above_hull_meV_per_atom": 214, "magnetic_order": "none"}, "notes_on_the_results": {"notes": ["Every transition is moved up by 0.92 eV, which makes the least direct gap 4.96 eV, as in HSE06. The band gap in HSE06 is 4.94 eV, and without phonons nothing is absorbed between the two.", "The transition across r²SCAN+rVV10's least direct gap, at a point near k = (−0.05, 0.32, 0.26), is weak: its Kane energy 2|p|²/m is 0.08 eV, as a mean over polarisations. The first transition at that point whose mean Kane energy is 1 eV or more lies 0.67 eV higher.", "Some polarisation reaches 1 per μm at 4.96 eV, and at 5.06 eV all of them do, a spread of 0.09 eV. The first polarisation lies at 48° from a and the last at 35° from a, 71° apart.", "Up to 12 eV, the mean ε₂, smoothed by 0.1 eV, has peaks of 3.6 at 5.9 eV, 3.2 at 7.7 eV and 3.0 at 10.9 eV."]}, "run_times": {"this_property": ["HSE06 single point with band energies (74 atoms, 12 k-points, bands at 8 k-points): 23 s on 32 vCPUs (AMD EPYC).", "r²SCAN+rVV10 single point with independent-particle optics (74 atoms, 32 k-points, 294 bands, k·p interpolation between the k-points): 3.0 min on 16 vCPUs (Intel Xeon).", "r²SCAN+rVV10 single point with independent-particle optics (74 atoms, 32 k-points, 1 k-point for the optics, 109 empty bands): 73 s on 16 vCPUs (Intel Xeon).", "Together these used 81 vCPU-minutes."]}}